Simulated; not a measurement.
{"material": "Sn(100) on TaN-ended Ta₂N(10−11) (ε-Fe₂N structure)", "family": "metal films on conducting carbides and nitrides", "design": {"metal": "Sn(100)", "substrate": "Ta2N(10-11):TaN"}, "interface": "Sn(100) on TaN-ended Ta₂N(10−11) (ε-Fe₂N structure)", "metal_structure": "β-tin", "model": "A clean film on a clean face, at 0 K. It is strained to a common cell with at least six of its atoms to a layer, and never to a smaller one or a multiple of that, even where the two lattices match, so it usually meets the face at many different sites. The work of adhesion is the work to part them, or twice the metal's surface energy if that is less. The contact angle follows from it by the Young–Dupré equation.", "method": "r²SCAN+rVV10 with PAW at 450 eV, in the DFT code. The learned potential PET-MAD searched for the face's reconstruction and the film's placing, and DFT relaxed the lowest that it found, with the ceramic's lower half held and the film's outer layers rigid. There is no dipole correction. Each material's crystal and surface energy, and an insulator's band edges, were calculated once beforehand, and aren't among this design's timed runs.", "check_against_measurements": {"summary": "The work of adhesion was compared with published wetting, mostly read at second hand (Samsonov 1980, Xiao 1996, Nicholas 1998, Frage 2002, and others). Nearly all is of liquid drops, whose works were divided by 0.78, the median ratio of the liquids' measured tensions to the calculated surface energies. Only six pairs on these crystals were scored, too few for a verdict. Changes between Ag, Cu, Co and Ni on TiN were 0.89 J/m² off, against 1.68 for predicting none. The one change of substrate was 2.7 J/m² off, against a single doubtful angle for Co on ZrN, so the least change is supported only for a change of metal. On TiN and TiC, Ag, Cu, Co and Sn came out 0.5 to 1.2 J/m² too high. Pairs that reacted in the laboratory or were disputed were left out, though some are allowed here, such as Co on TiC. The angle was not scored, and the height is unchecked. Those six are all on the rock salt structure. Two that were found later, Cu on Mo₂C and Ag on Ti₂SnC, were missed by 0.1 and 0.2 J/m². The second was calculated to wet fully, so its value is just twice silver's surface energy. The other structures are unchecked, as are films of Sb, Bi and compounds.", "properties": {"work of adhesion": {"bar": "missed, with an error in a change of 1.30 J/m² where at most 0.45 was allowed, on 4 independent changes where 8 were needed", "least_change_taken_as_resolved": "1.5 J/m²"}}}, "warnings": ["This face's ending names its highest atoms, or an ionic crystal's highest cation, which needn't make up its whole outer plane."], "caution": "Some of these results are doubtful; see the notes after them.", "work_of_adhesion_J_per_m2": 1.19, "work_to_part_J_per_m2": 1.88, "work_to_part_before_sides_relax_J_per_m2": 2.28, "work_to_part_by_PET_MAD_J_per_m2": 1.54, "given_back_as_sides_relax_J_per_m2": {"film": 0.12, "ceramic": 0.28}, "contact_angle_degrees": 0, "metal_surface_energy_J_per_m2": 0.59, "ceramic_surface_energy_mean_of_both_faces_J_per_m2": 3.28, "first_layer_above_highest_ceramic_atom_angstrom": 2.08, "first_layer_to_nearest_ceramic_atom": {"Sn–Ta": {"least_angstrom": 2.84, "mean_angstrom": 2.97, "film_atoms": 16, "film_atoms_near_the_least": 15, "near_means_within_angstrom": 0.35}, "Sn–N": {"least_angstrom": 2.46, "mean_angstrom": 3.16, "film_atoms": 16, "film_atoms_near_the_least": 2, "near_means_within_angstrom": 0.35}}, "in_the_top_angstrom_of_a_cell_of_the_bare_face": "2 N and 2 Ta", "area_angstrom2": 141.8, "film_principal_strains": [0.0222, -0.0631], "angle_as_laid_between_film_shortest_in_plane_bond_and_face_shortest_repeat_degrees": 46.7, "k_mesh": [3, 2, 1], "crystals": ["Ta₂N is indexed in P-31m, with a = 5.279 Å, c = 4.921 Å, as DFT relaxed it. It started from the Materials Project's entry mp-1079438, which PET-MAD relaxed first."], "structure_relaxed_by_PET_MAD": {"cell_angstrom": [[-3.862, -9.826, 0.0], [12.503, -4.913, 0.0], [0.0, 0.0, 31.441]], "elements": ["Ta", "Ta", "Ta", "Ta", "Ta", "Ta", "Ta", "Ta", "Ta", "Ta", "Ta", "Ta", "N", "N", "N", "N", "Ta", "Ta", "Ta", "Ta", "N", "N", "N", "N", "Ta", "Ta", "Ta", "Ta", "N", "N", "N", "N", "Ta", "Ta", "Ta", "Ta", "Ta", "Ta", "Ta", "Ta", "Ta", "Ta", "Ta", "Ta", "Ta", "Ta", "Ta", "Ta", "N", "N", "N", "N", "Ta", "Ta", "Ta", "Ta", "N", "N", "N", "N", "Ta", "Ta", "Ta", "Ta", "N", "N", "N", "N", "Ta", "Ta", "Ta", "Ta", "Ta", "Ta", "Ta", "Ta", "Ta", "Ta", "Ta", "Ta", "Ta", "Ta", "Ta", "Ta", "N", "N", "N", "N", "Ta", "Ta", "Ta", "Ta", "N", "N", "N", "N", "Ta", "Ta", "Ta", "Ta", "N", "N", "N", "N", "Ta", "Ta", "Ta", "Ta", "Sn", "Sn", "Sn", "Sn", "Sn", "Sn", "Sn", "Sn", "Sn", "Sn", "Sn", "Sn", "Sn", "Sn", "Sn", "Sn", "Sn", "Sn", "Sn", "Sn", "Sn", "Sn", "Sn", "Sn", "Sn", "Sn", "Sn", "Sn", "Sn", "Sn", "Sn", "Sn", "Sn", "Sn", "Sn", "Sn", "Sn", "Sn", "Sn", "Sn", "Sn", "Sn", "Sn", "Sn", "Sn", "Sn", "Sn", "Sn", "Sn", "Sn", "Sn", "Sn", "Sn", "Sn", "Sn", "Sn", "Sn", "Sn", "Sn", "Sn", "Sn", "Sn", "Sn", "Sn"], "positions_angstrom": [[3.146, -8.196, 5.5], [5.077, -3.283, 5.5], [10.363, -8.196, 5.5], [8.432, -13.109, 5.5], [0.526, -7.703, 5.998], [2.456, -2.789, 5.998], [7.742, -7.703, 5.998], [5.811, -12.616, 5.998], [-1.783, -5.879, 6.497], [0.148, -0.966, 6.497], [5.434, -5.879, 6.497], [3.503, -10.792, 6.497], [0.276, -5.761, 6.634], [-1.655, -10.674, 6.634], [7.492, -5.761, 6.634], [5.561, -10.674, 6.634], [2.37, -5.699, 6.986], [0.439, -10.612, 6.986], [9.586, -5.699, 6.986], [7.656, -10.612, 6.986], [3.866, -7.167, 7.172], [1.936, -12.08, 7.172], [11.083, -7.167, 7.172], [9.152, -12.08, 7.172], [-1.898, -8.73, 7.468], [0.033, -3.817, 7.468], [5.318, -8.73, 7.468], [7.249, -3.817, 7.468], [0.245, -8.614, 7.834], [2.176, -3.701, 7.834], [7.462, -8.614, 7.834], [9.393, -3.701, 7.834], [2.393, -8.503, 8.128], [4.324, -3.59, 8.128], [9.61, -8.503, 8.128], [7.679, -13.416, 8.128], [0.053, -6.654, 8.697], [1.983, -1.741, 8.697], [7.269, -6.654, 8.697], [5.338, -11.567, 8.697], [4.318, -6.433, 9.16], [2.388, -11.346, 9.16], [11.535, -6.433, 9.16], [9.604, -11.346, 9.16], [0.046, -9.472, 9.782], [1.977, -4.559, 9.782], [7.263, -9.472, 9.782], [9.194, -4.559, 9.782], [2.184, -9.366, 10.05], [4.115, -4.453, 10.05], [9.401, -9.366, 10.05], [11.331, -4.453, 10.05], [-2.887, -9.252, 10.333], [-0.956, -4.34, 10.333], [4.328, -9.26, 10.316], [6.26, -4.346, 10.319], [0.53, -5.853, 10.646], [2.46, -0.94, 10.644], [7.749, -5.856, 10.637], [5.818, -10.771, 10.636], [1.977, -7.408, 10.967], [3.909, -2.492, 10.969], [9.199, -7.41, 10.964], [7.269, -12.324, 10.967], [4.117, -7.331, 11.177], [6.049, -2.418, 11.181], [11.336, -7.321, 11.191], [9.405, -12.235, 11.194], [-0.965, -7.157, 11.441], [0.966, -2.247, 11.438], [6.25, -7.166, 11.414], [4.321, -12.076, 11.424], [3.95, -5.367, 11.979], [2.019, -10.279, 11.979], [11.166, -5.36, 12.002], [9.238, -10.273, 12.0], [0.93, -5.083, 12.622], [-1.011, -9.988, 12.617], [8.16, -5.068, 12.6], [6.226, -9.985, 12.597], [3.941, -8.212, 13.197], [5.876, -3.29, 13.199], [11.164, -8.206, 13.225], [9.234, -13.116, 13.233], [-1.096, -8.012, 13.416], [0.831, -3.104, 13.412], [6.092, -8.034, 13.399], [8.026, -3.116, 13.412], [1.007, -8.063, 13.664], [2.935, -3.158, 13.656], [8.214, -8.043, 13.678], [6.284, -12.956, 13.682], [2.493, -9.572, 13.935], [4.436, -4.65, 13.927], [9.694, -9.542, 13.94], [11.618, -4.632, 13.942], [-1.299, -6.08, 14.291], [0.622, -1.172, 14.287], [5.952, -6.118, 14.18], [4.009, -11.024, 14.209], [0.839, -6.137, 14.498], [2.746, -1.23, 14.492], [8.021, -6.107, 14.431], [6.098, -11.02, 14.426], [2.886, -5.903, 14.701], [0.922, -10.828, 14.665], [10.055, -5.893, 14.74], [8.136, -10.808, 14.724], [10.058, -13.04, 16.192], [2.112, -12.639, 16.498], [4.314, -10.694, 17.123], [8.054, -15.072, 17.074], [11.534, -18.951, 16.989], [5.38, -16.971, 17.213], [13.079, -11.099, 16.969], [6.947, -8.86, 16.681], [7.238, -12.053, 17.15], [11.125, -16.042, 16.958], [13.414, -14.05, 16.976], [4.955, -13.9, 16.729], [8.094, -17.957, 16.187], [1.776, -15.549, 17.028], [6.098, -20.009, 17.087], [-0.082, -17.794, 16.406], [9.817, -10.21, 20.004], [13.548, -14.487, 19.922], [3.548, -7.694, 20.006], [7.29, -12.063, 20.045], [10.994, -16.305, 20.085], [4.733, -13.875, 19.875], [8.501, -18.175, 20.04], [2.221, -15.744, 19.951], [10.729, -13.1, 20.04], [1.931, -12.491, 19.913], [4.473, -10.613, 20.043], [8.236, -14.958, 19.994], [11.901, -19.203, 19.954], [5.726, -16.77, 20.078], [9.387, -21.076, 20.08], [3.137, -18.652, 19.868], [10.223, -13.415, 23.008], [1.444, -12.801, 23.008], [3.972, -10.958, 23.008], [7.695, -15.257, 23.008], [11.418, -19.556, 23.008], [5.167, -17.1, 23.008], [12.752, -11.572, 23.008], [6.5, -9.116, 23.008], [7.73, -11.726, 23.008], [11.453, -16.025, 23.008], [13.981, -14.183, 23.008], [5.202, -13.568, 23.008], [8.925, -17.868, 23.008], [2.673, -15.411, 23.008], [6.396, -19.71, 23.008], [0.145, -17.253, 23.008], [9.626, -10.344, 25.941], [13.349, -14.643, 25.941], [3.375, -7.888, 25.941], [7.098, -12.187, 25.941], [10.821, -16.486, 25.941], [4.57, -14.029, 25.941], [8.293, -18.328, 25.941], [2.041, -15.872, 25.941], [10.855, -12.954, 25.941], [2.076, -12.34, 25.941], [4.604, -10.498, 25.941], [8.327, -14.797, 25.941], [12.05, -19.096, 25.941], [5.799, -16.639, 25.941], [9.522, -20.938, 25.941], [3.271, -18.482, 25.941]]}, "structure_relaxed_by_DFT": {"cell_angstrom": [[-3.862, -9.826, 0.0], [12.503, -4.913, 0.0], [0.0, 0.0, 31.441]], "elements": ["Ta", "Ta", "Ta", "Ta", "Ta", "Ta", "Ta", "Ta", "Ta", "Ta", "Ta", "Ta", "N", "N", "N", "N", "Ta", "Ta", "Ta", "Ta", "N", "N", "N", "N", "Ta", "Ta", "Ta", "Ta", "N", "N", "N", "N", "Ta", "Ta", "Ta", "Ta", "Ta", "Ta", "Ta", "Ta", "Ta", "Ta", "Ta", "Ta", "Ta", "Ta", "Ta", "Ta", "N", "N", "N", "N", "Ta", "Ta", "Ta", "Ta", "N", "N", "N", "N", "Ta", "Ta", "Ta", "Ta", "N", "N", "N", "N", "Ta", "Ta", "Ta", "Ta", "Ta", "Ta", "Ta", "Ta", "Ta", "Ta", "Ta", "Ta", "Ta", "Ta", "Ta", "Ta", "N", "N", "N", "N", "Ta", "Ta", "Ta", "Ta", "N", "N", "N", "N", "Ta", "Ta", "Ta", "Ta", "N", "N", "N", "N", "Ta", "Ta", "Ta", "Ta", "Sn", "Sn", "Sn", "Sn", "Sn", "Sn", "Sn", "Sn", "Sn", "Sn", "Sn", "Sn", "Sn", "Sn", "Sn", "Sn", "Sn", "Sn", "Sn", "Sn", "Sn", "Sn", "Sn", "Sn", "Sn", "Sn", "Sn", "Sn", "Sn", "Sn", "Sn", "Sn", "Sn", "Sn", "Sn", "Sn", "Sn", "Sn", "Sn", "Sn", "Sn", "Sn", "Sn", "Sn", "Sn", "Sn", "Sn", "Sn", "Sn", "Sn", "Sn", "Sn", "Sn", "Sn", "Sn", "Sn", "Sn", "Sn", "Sn", "Sn", "Sn", "Sn", "Sn", "Sn"], "positions_angstrom": [[3.146, -8.196, 5.5], [5.077, -3.283, 5.5], [10.363, -8.196, 5.5], [8.432, -13.109, 5.5], [0.526, -7.703, 5.998], [2.456, -2.789, 5.998], [7.742, -7.703, 5.998], [5.811, -12.616, 5.998], [-1.783, -5.879, 6.497], [0.148, -0.966, 6.497], [5.434, -5.879, 6.497], [3.503, -10.792, 6.497], [0.276, -5.761, 6.634], [-1.655, -10.674, 6.634], [7.492, -5.761, 6.634], [5.561, -10.674, 6.634], [2.37, -5.699, 6.986], [0.439, -10.612, 6.986], [9.586, -5.699, 6.986], [7.656, -10.612, 6.986], [3.866, -7.167, 7.172], [1.936, -12.08, 7.172], [11.083, -7.167, 7.172], [9.152, -12.08, 7.172], [-1.898, -8.73, 7.468], [0.033, -3.817, 7.468], [5.318, -8.73, 7.468], [7.249, -3.817, 7.468], [0.245, -8.614, 7.834], [2.176, -3.701, 7.834], [7.462, -8.614, 7.834], [9.393, -3.701, 7.834], [2.393, -8.503, 8.128], [4.324, -3.59, 8.128], [9.61, -8.503, 8.128], [7.679, -13.416, 8.128], [0.053, -6.654, 8.697], [1.983, -1.741, 8.697], [7.269, -6.654, 8.697], [5.338, -11.567, 8.697], [4.318, -6.433, 9.16], [2.388, -11.346, 9.16], [11.535, -6.433, 9.16], [9.604, -11.346, 9.16], [0.046, -9.472, 9.782], [1.977, -4.559, 9.782], [7.263, -9.472, 9.782], [9.194, -4.559, 9.782], [2.184, -9.366, 10.05], [4.115, -4.453, 10.05], [9.401, -9.366, 10.05], [11.331, -4.453, 10.05], [-2.885, -9.252, 10.305], [-0.953, -4.341, 10.303], [4.331, -9.262, 10.292], [6.262, -4.35, 10.29], [0.521, -5.866, 10.625], [2.451, -0.958, 10.62], [7.736, -5.874, 10.609], [5.806, -10.786, 10.613], [1.973, -7.409, 10.948], [3.906, -2.495, 10.951], [9.201, -7.408, 10.941], [7.269, -12.323, 10.951], [4.105, -7.341, 11.165], [6.04, -2.426, 11.158], [11.325, -7.326, 11.174], [9.393, -12.243, 11.175], [-0.97, -7.172, 11.422], [0.958, -2.271, 11.416], [6.246, -7.193, 11.393], [4.319, -12.101, 11.402], [3.936, -5.378, 11.962], [2.018, -10.291, 11.956], [11.156, -5.365, 11.985], [9.23, -10.28, 11.977], [0.904, -5.107, 12.613], [-1.056, -10.01, 12.593], [8.137, -5.108, 12.579], [6.182, -10.021, 12.589], [3.931, -8.214, 13.169], [5.872, -3.3, 13.149], [11.155, -8.205, 13.188], [9.223, -13.117, 13.2], [-1.126, -8.029, 13.36], [0.802, -3.123, 13.368], [6.065, -8.06, 13.363], [8.004, -3.146, 13.362], [0.992, -8.077, 13.588], [2.922, -3.172, 13.585], [8.202, -8.055, 13.587], [6.272, -12.971, 13.608], [2.507, -9.583, 13.909], [4.455, -4.659, 13.889], [9.693, -9.546, 13.899], [11.623, -4.639, 13.908], [-1.298, -6.109, 14.258], [0.634, -1.208, 14.272], [5.956, -6.133, 14.125], [3.995, -11.054, 14.175], [0.852, -6.194, 14.451], [2.743, -1.283, 14.457], [8.036, -6.161, 14.395], [6.097, -11.076, 14.405], [2.92, -5.952, 14.637], [0.916, -10.855, 14.541], [10.076, -5.919, 14.695], [8.139, -10.826, 14.662], [10.095, -13.089, 16.138], [2.133, -12.598, 16.427], [4.49, -10.62, 17.029], [8.0, -15.034, 17.046], [11.586, -18.989, 16.925], [5.353, -16.919, 17.19], [13.062, -11.103, 16.892], [6.947, -8.765, 16.573], [7.237, -12.065, 17.105], [10.956, -16.184, 16.926], [13.132, -14.101, 16.876], [4.934, -13.868, 16.63], [8.065, -17.986, 16.147], [1.794, -15.634, 16.935], [6.032, -20.035, 17.043], [-0.419, -17.78, 16.583], [9.686, -10.175, 19.925], [13.433, -14.496, 19.796], [3.428, -7.679, 19.647], [7.225, -12.053, 19.946], [10.905, -16.326, 19.966], [4.676, -13.903, 19.679], [8.476, -18.166, 19.531], [2.166, -15.729, 19.838], [10.703, -13.029, 19.592], [1.966, -12.398, 19.53], [4.484, -10.574, 19.922], [8.243, -14.869, 19.93], [11.956, -19.168, 19.836], [5.796, -16.74, 19.985], [9.343, -21.009, 19.956], [3.095, -18.591, 19.672], [10.194, -13.393, 22.84], [1.415, -12.779, 22.84], [3.943, -10.936, 22.84], [7.666, -15.236, 22.84], [11.389, -19.535, 22.84], [5.138, -17.078, 22.84], [12.723, -11.551, 22.84], [6.471, -9.094, 22.84], [7.701, -11.704, 22.84], [11.424, -16.003, 22.84], [13.952, -14.161, 22.84], [5.173, -13.547, 22.84], [8.896, -17.846, 22.84], [2.644, -15.389, 22.84], [6.368, -19.688, 22.84], [0.116, -17.232, 22.84], [9.597, -10.322, 25.773], [13.32, -14.621, 25.773], [3.346, -7.866, 25.773], [7.069, -12.165, 25.773], [10.792, -16.464, 25.773], [4.541, -14.007, 25.773], [8.264, -18.306, 25.773], [2.012, -15.85, 25.773], [10.826, -12.932, 25.773], [2.047, -12.318, 25.773], [4.575, -10.476, 25.773], [8.298, -14.775, 25.773], [12.021, -19.074, 25.773], [5.77, -16.617, 25.773], [9.493, -20.916, 25.773], [3.242, -18.46, 25.773]]}, "work_of_adhesion_is_capped": "The calculated work to part is larger than the metal's own work of cohesion, so the work of adhesion is the latter. The work to part is the interface's, and a margin of under about 0.1 J/m² doesn't settle which would break first.", "notes_on_the_results": {"warnings": ["The first layer's atoms have moved sideways against one another by 0.6 Å in rms, so that layer has turned or rearranged under the rest of the film, and the results are for that structure. In PET-MAD this placing takes 1.54 J/m² to part, against a median of 1.54 for all 16."]}, "run_times": ["search of a film's placings with PET-MAD (172 atoms): 129 s on 16 vCPUs (Intel Xeon).", "r²SCAN+rVV10 relaxation of a slab, 5 runs (64 to 172 atoms): 58 to 1,415 s each on 16 vCPUs (AMD EPYC, Intel Xeon)."]}